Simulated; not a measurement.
{"material": "YAs on ZnO(10-10)", "family": "contacts to zinc oxide and gallium oxide", "design": {"semiconductor": "ZnO", "face": "(10-10)", "contact": "YAs"}, "name": "YAs on ZnO(10-10)", "semiconductor": "ZnO", "semiconductor_face": "(10-10)", "contact": "YAs", "contact_structure": "rock salt", "contact_space_group": "Fm-3m", "spin": "none, so any magnetic order is left out", "terminating_element": null, "segregated_element": null, "method": "Periodic cells of alternating semiconductor and contact, each with two interfaces and its own orientation of the contact, which takes the strain. The learned potential PET-MAD chose each cell's endings and arrangement. Our DFT code then relaxed all but the semiconductor's middle in r²SCAN (PAW, 480 eV). A barrier joins r²SCAN's Fermi level to the bulk's HSE06 band edges through the electrostatic potential in that middle, with spin–orbit coupling in the valence edge. It and the interface energy are means of the cell's two interfaces. The interface energy is against the bulk semiconductor and the strained contact, whose strain energy is the learned potential's, at the chemical potentials given, which are in the middle of any range that is left free, and against the pure element for any added atoms. That with no reservoir has each cell at the potentials that favour it least, of those that the two crystals allow. A relaxation has settled once its forces are under 0.12 eV/Å and the next step promises under 0.03 eV, or once they are under 0.35 eV/Å and two steps have gained under 0.03 eV.", "check_against_measurements": {"summary": "This method failed its comparison with measurements on such contacts. Against published electron barriers of 28 contacts on ZnO and β-Ga₂O₃, it was 0.57 eV off (root mean square), and 0.28 eV too low on average. The difference between two contacts was 0.75 eV off, which is worse than the 0.25 eV of predicting none, as it makes barriers vary with the metal far more than measured ones do. Compounds and interface energies are unchecked. That comparison came before the search was made to favour stoichiometric faces, and a rerun of most of its cases was still worse than predicting none. The calculated gaps of ZnO and β-Ga₂O₃ are only 2.50 and 4.19 eV, against a measured 3.35 (as quoted in Allen's thesis, University of Canterbury, 2008) and 4.88 (as quoted by Mock et al., Physical Review B 96, 245205, 2017), so hole barriers are probably too low. So these values are this method's, and aren't known to be a real contact's.", "properties": {}}, "notes": ["arsenic's chemical potential is against its layers as r²SCAN relaxed them, which lie much further apart than in grey arsenic", "every interface is clean and at 0 K; the search lets the outer 3 to 4 Å of each crystal mix, which for a reactive metal can take up most or all of the contact, as that may be only 11 Å thick", "the search is short and can miss the lowest arrangement, and the barriers have no image lowering or band bending", "the k-mesh is shifted to leave out the zone's centre, so states at a band's very edge aren't sampled; a negative barrier means that the Fermi level lies in the band, and its size is rough", "VASP supplied the band edges' small steps from the k-mesh to the true extrema, and the spin–orbit shift", "in choosing the cells, any more or less O than a stoichiometric face has was priced at whichever end of the semiconductor's range of chemical potentials favours it least"], "caution": "Some of these results are doubtful; see the notes after them.", "electron_barrier_eV": -0.18, "hole_barrier_eV": 2.68, "hse06_band_gap_eV": 2.5, "interface_energy_J_per_m2": -0.46, "interface_energy_with_no_reservoir_J_per_m2": 0.33, "values_are": "means over the cells", "cells_without_a_result": 0, "barrier_standard_error_eV": 0.27, "barrier_standard_error_is": "from the 0.27 eV by which such a contact's cells usually scatter", "chemical_potentials_against_the_elements_eV": {"Zn": -1.64, "O": -1.64, "Y": -1.83, "As": -1.83}, "cells": [{"contact_face": "(100)", "contact_strains_percent": [6.3, -6.2], "area_angstrom2": 67.7, "formula": "As19O66Y20Zn63", "electron_barrier_eV": -0.18, "hole_barrier_eV": 2.68, "interface_energy_J_per_m2": -0.46, "rough_electron_barriers_at_the_semiconductors_upper_and_lower_faces_from_the_field_in_its_middle_eV": [-0.24, -0.13], "k_mesh": [4, 2, 1], "largest_force_eV_per_angstrom": 0.085, "relaxation_settled": true, "thickest_mixed_layer_angstrom": 3.0, "contact_atoms": 39, "contact_atoms_over_3.6_angstrom_from_the_semiconductors": 16, "structure_from_the_learned_potential": {"lattice_angstrom": [[3.239, 5.226, 0.0], [-9.716, 5.226, 0.0], [2.701, -1.204, 37.026]], "species": ["As", "As", "As", "Y", "Y", "Y", "As", "Y", "O", "As", "Y", "Y", "As", "As", "Y", "Y", "O", "O", "Zn", "Zn", "Zn", "O", "O", "Zn", "Zn", "Zn", "O", "O", "O", "O", "Zn", "O", "O", "O", "Zn", "Zn", "Zn", "Zn", "O", "O", "O", "O", "O", "Zn", "Zn", "Zn", "Zn", "Zn", "O", "Zn", "O", "Zn", "O", "Zn", "O", "Zn", "O", "Zn", "O", "Zn", "O", "Zn", "O", "Zn", "O", "Zn", "O", "Zn", "O", "Zn", "O", "Zn", "O", "Zn", "O", "Zn", "O", "Zn", "O", "Zn", "O", "Zn", "O", "Zn", "O", "Zn", "O", "Zn", "O", "Zn", "O", "Zn", "O", "Zn", "O", "Zn", "O", "Zn", "O", "Zn", "O", "Zn", "O", "Zn", "O", "Zn", "O", "Zn", "O", "Zn", "O", "Zn", "Zn", "Zn", "O", "Zn", "O", "O", "O", "O", "Zn", "O", "Zn", "Zn", "Zn", "O", "O", "Zn", "Zn", "O", "O", "O", "O", "Zn", "Zn", "O", "Zn", "Zn", "Zn", "O", "O", "O", "Y", "Y", "As", "As", "Y", "Y", "As", "As", "O", "Zn", "Y", "As", "As", "Y", "Y", "As", "Y", "As", "Y", "Y", "Y", "Y", "As", "As", "As", "As"], "cartesian_positions_angstrom": [[-8.136, 5.599, -15.624], [-4.035, 6.996, -15.5], [0.712, 4.156, -15.414], [-6.493, 8.206, -15.487], [-5.686, 4.378, -15.442], [-0.883, 1.57, -15.413], [-3.293, 2.961, -15.343], [-1.676, 5.571, -15.335], [-6.461, 8.188, -13.292], [-5.844, 4.821, -12.612], [-4.522, 7.451, -12.6], [1.362, 3.606, -12.577], [-0.749, 1.102, -12.576], [-1.84, 5.742, -12.547], [-3.365, 3.008, -12.135], [-8.11, 5.482, -10.727], [1.63, 2.747, -10.557], [-4.831, 8.406, -10.527], [1.577, 5.987, -10.39], [-4.881, 5.083, -10.317], [-1.652, 5.16, -10.272], [-4.686, 3.098, -10.23], [-1.793, 3.119, -10.183], [-6.418, 7.864, -9.445], [-3.204, 7.787, -9.45], [0.021, 2.727, -9.388], [-3.315, 5.805, -9.341], [-6.454, 5.836, -9.341], [-0.002, 5.746, -9.305], [-0.022, 0.633, -9.302], [-3.297, 2.534, -9.021], [-6.477, 8.45, -7.581], [-3.245, 8.434, -7.57], [0.021, 3.214, -7.503], [-6.48, 5.197, -7.47], [-6.487, 10.437, -7.458], [-3.259, 5.246, -7.439], [0.011, 5.186, -7.396], [-3.239, 3.268, -7.28], [-1.622, 5.858, -6.54], [-8.095, 5.829, -6.55], [1.63, 5.846, -6.52], [-4.887, 5.862, -6.536], [-4.868, 7.841, -6.578], [-8.061, 7.808, -6.564], [-1.687, 7.837, -6.491], [-1.567, 2.596, -6.486], [-1.622, 5.234, -4.652], [-1.609, 3.259, -4.653], [1.621, 5.212, -4.64], [1.624, 3.232, -4.709], [-4.86, 5.242, -4.657], [-4.869, 3.26, -4.656], [-8.095, 5.224, -4.658], [-4.86, 8.465, -4.712], [-3.239, 2.62, -3.74], [0.0, 5.866, -3.74], [0.0, 2.62, -3.74], [0.0, 0.64, -3.74], [-3.239, 7.846, -3.74], [-3.239, 5.866, -3.74], [-6.478, 7.846, -3.74], [-6.478, 5.866, -3.74], [0.0, 5.233, -1.87], [0.0, 3.253, -1.87], [0.0, 0.008, -1.87], [-6.478, 8.479, -1.87], [-3.239, 5.233, -1.87], [-3.239, 3.253, -1.87], [-6.478, 5.233, -1.87], [-3.239, 8.479, -1.87], [-1.619, 2.62, -0.935], [1.619, 5.866, -0.935], [1.619, 2.62, -0.935], [-8.097, 5.866, -0.935], [-4.858, 2.62, -0.935], [-1.619, 5.866, -0.935], [-4.858, 7.846, -0.935], [-4.858, 5.866, -0.935], [1.619, 5.233, 0.935], [1.619, 3.253, 0.935], [-8.097, 5.233, 0.935], [-4.858, 8.479, 0.935], [-1.619, 5.233, 0.935], [-1.619, 3.253, 0.935], [-4.858, 5.233, 0.935], [-4.858, 3.253, 0.935], [0.0, 2.62, 1.87], [0.0, 0.64, 1.87], [-6.478, 7.846, 1.87], [-6.478, 5.866, 1.87], [-3.239, 2.62, 1.87], [0.0, 5.866, 1.87], [-3.239, 7.846, 1.87], [-3.239, 5.866, 1.87], [0.0, 0.008, 3.74], [-6.478, 8.479, 3.74], [-6.478, 5.233, 3.74], [-3.239, 8.479, 3.74], [0.0, 5.233, 3.74], [0.0, 3.253, 3.74], [-3.239, 5.233, 3.74], [-3.239, 3.253, 3.74], [1.615, 2.597, 4.63], [-8.098, 5.848, 4.679], [-4.853, 7.854, 4.665], [-4.846, 5.872, 4.676], [-1.618, 2.63, 4.649], [1.608, 5.874, 4.661], [-4.86, 2.603, 4.643], [-1.618, 5.848, 4.721], [1.542, 5.205, 6.485], [-4.766, 5.21, 6.512], [-8.112, 5.222, 6.543], [-1.624, 3.254, 6.527], [-1.621, 5.229, 6.591], [1.584, 3.229, 6.512], [-4.843, 3.23, 6.53], [-4.828, 8.461, 6.577], [-6.425, 5.823, 7.377], [-6.496, 7.793, 7.35], [-0.073, 0.625, 7.385], [-3.227, 2.581, 7.417], [-0.022, 2.602, 7.442], [-3.199, 7.832, 7.472], [-3.22, 5.861, 7.589], [0.003, 5.821, 7.592], [2.989, 5.127, 9.17], [-6.319, 5.217, 9.207], [-3.212, 3.31, 9.242], [-6.671, 8.33, 9.251], [-0.01, 3.166, 9.372], [-3.043, 8.393, 9.429], [0.086, 5.152, 9.452], [-3.223, 5.295, 9.488], [-8.156, 5.376, 9.83], [-8.177, 7.378, 10.148], [-1.676, 2.705, 10.268], [-1.408, 7.762, 10.323], [-4.932, 5.855, 10.426], [1.694, 5.895, 10.45], [-1.516, 5.787, 10.49], [-4.911, 8.307, 10.542], [-5.18, 4.997, 12.508], [-2.984, 3.095, 12.47], [-8.085, 7.566, 12.547], [-0.974, 0.93, 12.632], [-1.297, 5.617, 12.746], [-7.934, 5.102, 12.89], [-3.639, 7.33, 12.985], [0.664, 5.001, 13.388], [-5.945, 8.166, 13.586], [0.922, 4.288, 15.465], [-0.634, 1.69, 15.644], [-5.357, 4.5, 15.615], [-3.012, 3.061, 15.723], [-7.862, 5.709, 15.753], [-1.445, 5.667, 15.74], [-3.811, 7.039, 15.789], [-6.298, 8.311, 15.942], [-6.276, 8.289, 18.754], [-5.421, 4.417, 18.574], [-1.371, 5.694, 18.64], [-0.602, 1.739, 18.703], [-3.803, 7.029, 18.621], [-2.993, 3.084, 18.606], [1.015, 4.354, 18.649], [-7.899, 5.666, 18.656]]}, "structure_relaxed_in_r2scan": {"lattice_angstrom": [[3.239, 5.226, 0.0], [-9.716, 5.226, 0.0], [2.701, -1.2, 37.015]], "species": ["As", "As", "As", "Y", "Y", "Y", "As", "Y", "O", "As", "Y", "Y", "As", "As", "Y", "Y", "O", "O", "Zn", "Zn", "Zn", "O", "O", "Zn", "Zn", "Zn", "O", "O", "O", "O", "Zn", "O", "O", "O", "Zn", "Zn", "Zn", "Zn", "O", "O", "O", "O", "O", "Zn", "Zn", "Zn", "Zn", "Zn", "O", "Zn", "O", "Zn", "O", "Zn", "O", "Zn", "O", "Zn", "O", "Zn", "O", "Zn", "O", "Zn", "O", "Zn", "O", "Zn", "O", "Zn", "O", "Zn", "O", "Zn", "O", "Zn", "O", "Zn", "O", "Zn", "O", "Zn", "O", "Zn", "O", "Zn", "O", "Zn", "O", "Zn", "O", "Zn", "O", "Zn", "O", "Zn", "O", "Zn", "O", "Zn", "O", "Zn", "O", "Zn", "O", "Zn", "O", "Zn", "O", "Zn", "O", "Zn", "Zn", "Zn", "O", "Zn", "O", "O", "O", "O", "Zn", "O", "Zn", "Zn", "Zn", "O", "O", "Zn", "Zn", "O", "O", "O", "O", "Zn", "Zn", "O", "Zn", "Zn", "Zn", "O", "O", "O", "Y", "Y", "As", "As", "Y", "Y", "As", "As", "O", "Zn", "Y", "As", "As", "Y", "Y", "As", "Y", "As", "Y", "Y", "Y", "Y", "As", "As", "As", "As"], "cartesian_positions_angstrom": [[-8.145, 5.62, -15.545], [-4.042, 7.02, -15.484], [0.69, 4.169, -15.402], [-6.513, 8.223, -15.481], [-5.694, 4.387, -15.46], [-0.902, 1.582, -15.411], [-3.312, 2.968, -15.341], [-1.692, 5.581, -15.376], [-6.485, 8.222, -13.269], [-5.86, 4.841, -12.63], [-4.554, 7.488, -12.618], [1.323, 3.645, -12.576], [-0.747, 1.15, -12.575], [-1.804, 5.689, -12.549], [-3.379, 3.008, -12.211], [-8.123, 5.512, -10.734], [1.628, 2.77, -10.544], [-4.829, 8.441, -10.512], [1.584, 6.059, -10.388], [-4.883, 5.115, -10.335], [-1.652, 5.139, -10.263], [-4.687, 3.139, -10.251], [-1.771, 3.106, -10.122], [-6.415, 7.88, -9.455], [-3.194, 7.811, -9.482], [0.043, 2.74, -9.371], [-3.316, 5.832, -9.344], [-6.458, 5.856, -9.343], [-0.002, 5.769, -9.299], [-0.018, 0.65, -9.289], [-3.324, 2.554, -9.032], [-6.476, 8.458, -7.571], [-3.244, 8.445, -7.57], [0.03, 3.23, -7.475], [-6.48, 5.207, -7.493], [-6.486, 10.442, -7.466], [-3.262, 5.259, -7.465], [0.019, 5.2, -7.412], [-3.248, 3.283, -7.274], [-1.623, 5.865, -6.54], [-8.091, 5.833, -6.542], [1.632, 5.86, -6.512], [-4.887, 5.867, -6.534], [-4.863, 7.845, -6.59], [-8.056, 7.808, -6.563], [-1.691, 7.844, -6.498], [-1.572, 2.609, -6.498], [-1.623, 5.235, -4.667], [-1.61, 3.261, -4.646], [1.621, 5.215, -4.651], [1.625, 3.235, -4.696], [-4.859, 5.242, -4.67], [-4.87, 3.261, -4.648], [-8.094, 5.223, -4.668], [-4.86, 8.465, -4.706], [-3.239, 2.62, -3.74], [0.0, 5.866, -3.74], [0.0, 2.62, -3.74], [0.0, 0.64, -3.74], [-3.239, 7.846, -3.74], [-3.239, 5.866, -3.74], [-6.478, 7.846, -3.74], [-6.478, 5.866, -3.74], [0.0, 5.233, -1.87], [0.0, 3.253, -1.87], [0.0, 0.008, -1.87], [-6.478, 8.479, -1.87], [-3.239, 5.233, -1.87], [-3.239, 3.253, -1.87], [-6.478, 5.233, -1.87], [-3.239, 8.479, -1.87], [-1.619, 2.62, -0.935], [1.619, 5.866, -0.935], [1.619, 2.62, -0.935], [-8.097, 5.866, -0.935], [-4.858, 2.62, -0.935], [-1.619, 5.866, -0.935], [-4.858, 7.846, -0.935], [-4.858, 5.866, -0.935], [1.619, 5.233, 0.935], [1.619, 3.253, 0.935], [-8.097, 5.233, 0.935], [-4.858, 8.479, 0.935], [-1.619, 5.233, 0.935], [-1.619, 3.253, 0.935], [-4.858, 5.233, 0.935], [-4.858, 3.253, 0.935], [0.0, 2.62, 1.87], [0.0, 0.64, 1.87], [-6.478, 7.846, 1.87], [-6.478, 5.866, 1.87], [-3.239, 2.62, 1.87], [0.0, 5.866, 1.87], [-3.239, 7.846, 1.87], [-3.239, 5.866, 1.87], [0.0, 0.008, 3.74], [-6.478, 8.479, 3.74], [-6.478, 5.233, 3.74], [-3.239, 8.479, 3.74], [0.0, 5.233, 3.74], [0.0, 3.253, 3.74], [-3.239, 5.233, 3.74], [-3.239, 3.253, 3.74], [1.614, 2.594, 4.642], [-8.097, 5.846, 4.674], [-4.852, 7.854, 4.678], [-4.845, 5.873, 4.667], [-1.617, 2.63, 4.66], [1.608, 5.875, 4.65], [-4.859, 2.601, 4.653], [-1.618, 5.846, 4.715], [1.544, 5.207, 6.488], [-4.761, 5.212, 6.518], [-8.105, 5.228, 6.56], [-1.625, 3.259, 6.521], [-1.621, 5.233, 6.605], [1.587, 3.231, 6.506], [-4.84, 3.233, 6.519], [-4.821, 8.467, 6.57], [-6.413, 5.835, 7.37], [-6.489, 7.804, 7.372], [-0.074, 0.638, 7.369], [-3.226, 2.589, 7.439], [-0.025, 2.614, 7.459], [-3.189, 7.84, 7.494], [-3.221, 5.869, 7.584], [0.008, 5.827, 7.582], [2.995, 5.152, 9.179], [-6.304, 5.239, 9.22], [-3.215, 3.325, 9.239], [-6.675, 8.357, 9.245], [-0.022, 3.183, 9.361], [-3.031, 8.408, 9.414], [0.086, 5.163, 9.469], [-3.22, 5.306, 9.512], [-8.145, 5.399, 9.795], [-8.172, 7.395, 10.152], [-1.684, 2.717, 10.283], [-1.402, 7.788, 10.36], [-4.922, 5.868, 10.426], [1.691, 5.912, 10.436], [-1.512, 5.809, 10.479], [-4.896, 8.327, 10.54], [-5.188, 4.987, 12.553], [-2.983, 3.106, 12.472], [-8.079, 7.589, 12.535], [-0.985, 0.934, 12.655], [-1.287, 5.639, 12.75], [-7.953, 5.129, 12.86], [-3.625, 7.36, 12.953], [0.664, 5.008, 13.386], [-5.928, 8.171, 13.575], [0.918, 4.321, 15.486], [-0.649, 1.708, 15.613], [-5.381, 4.51, 15.644], [-3.015, 3.104, 15.703], [-7.9, 5.689, 15.764], [-1.45, 5.699, 15.728], [-3.818, 7.069, 15.79], [-6.321, 8.309, 15.92], [-6.288, 8.292, 18.739], [-5.431, 4.426, 18.601], [-1.378, 5.718, 18.626], [-0.615, 1.751, 18.674], [-3.811, 7.048, 18.637], [-2.999, 3.116, 18.594], [1.006, 4.364, 18.642], [-7.91, 5.664, 18.662]]}}], "notes_on_the_results": {"notes": ["in cell 1 one or more of the contact's atoms have at least four O neighbours, as in their oxide, which the mixed layer's thickness can miss; the barrier is that of this reacted interface", "at electron barriers under 0.37 eV the Fermi level is inside r²SCAN's own conduction band, whose electrons may hold the barrier up", "in its cell the two crystals have mixed, so the interface isn't abrupt: the barrier there is that of the mixed layer found, and not of the contact's own crystal and face, and the interface energy includes the heat of that reaction, as far as this thin cell and short search let it go", "the search could add or remove atoms at the chemical potentials given, as if from a reservoir, and the interface energy includes what that gained; had the two crystals been their only source, with pure elements left over, the same cells would give 0.33 J/m², or less if those elements reacted in turn"]}, "run_times": ["structure search with the learned potential PET-MAD (168 atoms): 805 s on 16 vCPUs (AMD EPYC).", "r²SCAN relaxation in our DFT code (168 atoms): 346 s on 16 vCPUs (Intel Xeon).", "r²SCAN single point in our DFT code (168 atoms): 991 s on 16 vCPUs (Intel Xeon)."]}